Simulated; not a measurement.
{"formula": "NbAu4", "space_group": "I4/mmm", "property": "electric field gradients and quadrupole couplings", "method": {"name": "r²SCAN", "program": "dft", "known_error": "These runs use's own PAW data, which differ from the ground state's."}, "notes": ["The gradients are for atoms at rest. Vzz is the tensor's principal value of largest size. A coupling is the size of eQVzz/h, for the isotope's tabulated quadrupole moment Q (Stone, IAEA, INDC(NDS)-0833, 2021). A site's number counts its element's sites in the structure's order.", "Spin–orbit coupling is left out, which can move the gradients at and beside Au. In our tests it moved some heavy elements' by next to nothing, and Bi's in Bi₂Se₃ by over half."], "caution": "Some of these results are doubtful; see the notes after them.", "structure": {"cell": {"a": 2.922, "c": 20.506}, "sites": [["Nb", "2a", 0, 0, 0], ["Au", "4e", 0, 0, 0.1995], ["Au", "4e", 0, 0, 0.4029]], "relaxed_in": "r²SCAN", "starting_structure": "a calculated one from the Alexandria database"}, "values": {"sites": {"Nb": {"Vzz_1e21_V_per_m2": 3.76, "asymmetry": 0.0, "isotope": "93Nb", "quadrupole_coupling_size_MHz": 29.1, "highest_NQR_line_MHz": 4.85}, "Au1": {"Vzz_1e21_V_per_m2": 3.17, "asymmetry": 0.0, "Vzz_axis": "along c", "isotope": "197Au", "quadrupole_coupling_size_MHz": 41.9, "highest_NQR_line_MHz": 21.0}, "Au2": {"Vzz_1e21_V_per_m2": -8.72, "asymmetry": 0.0, "Vzz_axis": "along c", "isotope": "197Au", "quadrupole_coupling_size_MHz": 115, "highest_NQR_line_MHz": 57.7}}}, "ground_state": {"method": "r²SCAN", "program": "dft", "energy_above_hull_meV_per_atom": 3, "magnetic_order": "none"}, "notes_on_the_results": {"notes": ["By Löwdin's projections in the DFT code, Au1's d orbitals hold 9.78 electrons, and dxy + dx²−y² − (dxz + dyz)/2 − dz² is 0.00, with z along the axis of Vzz; Au2's d orbitals hold 9.62 electrons, and dxy + dx²−y² − (dxz + dyz)/2 − dz² is +0.03, with z along the axis of Vzz. These counts move charge from anions to cations, so they compare only between sites with like neighbours, and to about 0.03 electron. A positive imbalance makes Vzz more positive, but uneven p orbitals, which aren't counted, often outweigh it.", "The gradient at Au1 and Au2 is less sure than the known error says. Those of linear gold(I) were 11 to 38% too small, and those of square-planar gold(III) up to 1.9 mm/s off, most of all where the measured one is near zero.", "At Nb, a coarser mesh of k-points may change the gradient by up to a quarter, or by 0.04 × 10²¹ V/m² where it is small.", "The remaining notes are on the crystal's structure and ground state.", "Learned potentials relaxed some other structures of this formula and put them higher, and DFT didn't calculate them, so one may still be lower."]}, "run_times": {"this_property": ["r²SCAN single point with electric field gradients (5 atoms, 4,608 k-points): 82 s on 4 vCPUs (Intel Xeon).", "r²SCAN single point with electric field gradients on a coarser k-mesh as a check (5 atoms, 2,048 k-points): 20 s on 4 vCPUs (Intel Xeon).", "r²SCAN single point (5 atoms, 1,152 k-points): 12 s on 4 vCPUs (AMD EPYC).", "Together these used 7.6 vCPU-minutes."]}}